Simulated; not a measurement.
{"material": "amorphous Si₅₆Al₄₄ oxynitride with 9% N", "family": "silicate glasses and oxynitrides", "design": {"base": "Al", "second": "Si", "second_percent": 56, "third": null, "third_percent": 0, "fourth": null, "fourth_percent": 0, "nitrogen": 9}, "nominal_atomic_percent": {"Al": 16.28, "N": 5.67, "O": 57.34, "Si": 20.72}, "method": "One cell of this glass, which learned potentials quenched from the melt and DFT then relaxed. One cell's values scatter about the glass's. Springs kept the hot anions from pairing. So fast a quench leaves more disorder than a real glass has, and the composition may really crystallise or unmix. VASP then calculated the cells in r²SCAN+rVV10 at one k-point, without spin. A cell counts as relaxed if no force is over 0.15 eV/Å. A learned potential proposes how the ions follow a strain or a field, and directions in which it slides are pinned. That can leave one cell's modulus a fifth too high. The moduli are Voigt's averages, an upper bound. Neighbours are counted within 1.32 times the cation's usual distance to its three nearest anions, and their means are over the cations. The mean bond length averages each kind of bond's median. The formation energy is from the elements' crystals and molecules, whose runs had their own cutoff and k-meshes, with no correction. The electrons' responses are plain r²SCAN's. The spectrum is of independent electrons on a finer mesh, with the empty bands raised by HSE06's shift. Tauc's line is fitted where α is 30,000 to 200,000 per cm, and no gap is given where it ends well below the cells' lowest transitions. The index is at 633 nm, from ε∞ in a finite field, with that spectrum's dispersion.", "check_against_measurements": {"summary": "Against measurements on dense films and bulk glasses of oxides and oxynitrides, this method's mean error, and its root-mean-square error in a change, were: density 1% low and 5% (45 cases); Young's modulus 18% low and 21% (29 cases); index 1% high and 3% (34 cases); dielectric constant κ 3% low and 37% (76 cases); Tauc gap 13% low and 23% (31 cases, and 1 with no value). Over amorphous materials of all sorts, they were 1% high and 2% for 50 bond lengths, and 1% high and 13% for 53 coordination numbers. No formation energy or thermal conductivity was compared.", "properties": {"density": {"bar": "met", "least_change_taken_as_resolved": "12%"}, "Young's modulus": {"bar": "missed, with an error in a change of 21% (23% among films), against a bar of 11% and 64% for predicting no change", "least_change_taken_as_resolved": "26%"}, "refractive index": {"bar": "missed, with an error in a change of 4.1% among films, against a bar of 3.5% and 19% for predicting no change", "least_change_taken_as_resolved": "7%"}, "dielectric constant κ": {"bar": "missed, with an error in a change of 37% (45% among films), against a bar of 15% and 90% for predicting no change", "least_change_taken_as_resolved": "57%"}, "Tauc gap": {"bar": "missed, with an error in a change of 23%, against a bar of 9% and 39% for predicting no change", "least_change_taken_as_resolved": "26%"}, "mean bond length": {"bar": "missed, with an error in a change of 2.7% among films, against a bar of 2% and 22% for predicting no change", "least_change_taken_as_resolved": "4%"}, "mean coordination number": {"bar": "missed, with an error in a change of 13% (15% among films), against a bar of 10% and 69% for predicting no change", "least_change_taken_as_resolved": "17%"}}}, "atoms_in_the_cell": {"Al": 16, "N": 6, "O": 57, "Si": 21}, "density_g_per_cm3": 2.491, "youngs_modulus_gpa": 85.131, "mean_coordination": 4.027, "mean_bond_length_angstrom": 1.698, "formation_energy_ev_per_atom": -2.788, "bulk_modulus_gpa": 62.192, "shear_modulus_gpa": 33.467, "failures": [], "structure_from_the_learned_potential": {"cubic_cell_side_angstrom": 11.07, "positions_angstrom": {"Al": [[7.425, 4.413, 6.318], [1.637, 1.459, 2.362], [8.75, 9.05, 8.717], [2.649, 4.461, 3.48], [2.949, 7.341, 1.972], [3.747, 8.555, 4.959], [7.133, 1.445, 5.822], [2.736, 2.005, 6.432], [6.438, 7.939, 9.706], [9.838, 4.19, 8.095], [4.816, 3.611, 6.027], [2.769, 4.94, 8.299], [10.591, 0.249, 9.968], [9.873, 5.181, 1.466], [9.818, 8.294, 0.016], [0.913, 5.892, 6.078]], "N": [[6.467, 0.539, 4.379], [8.253, 7.837, 10.09], [3.521, 5.834, 2.653], [2.237, 10.892, 1.846], [3.918, 10.287, 4.217], [0.519, 7.614, 6.446]], "O": [[3.75, 8.997, 1.599], [2.387, 5.762, 6.861], [10.315, 3.367, 9.598], [7.694, 7.638, 3.362], [6.281, 0.659, 7.155], [4.151, 4.527, 4.643], [6.482, 3.07, 5.604], [4.802, 7.245, 4.625], [4.521, 1.342, 2.703], [2.225, 2.974, 2.756], [8.888, 1.269, 6.0], [9.738, 8.345, 1.745], [9.385, 5.793, 8.573], [8.848, 5.503, 0.11], [1.186, 4.849, 4.548], [2.538, 0.736, 7.538], [9.931, 9.714, 9.981], [1.536, 5.119, 9.601], [8.577, 10.828, 8.07], [10.91, 4.414, 6.546], [6.759, 6.027, 9.322], [1.242, 2.335, 5.579], [10.845, 0.719, 8.058], [9.884, 3.327, 1.376], [11.035, 1.253, 2.541], [3.456, 3.411, 7.239], [2.476, 7.52, 8.714], [10.227, 3.207, 4.097], [3.096, 8.668, 6.499], [8.395, 3.57, 7.434], [9.708, 1.218, 11.014], [5.643, 2.386, 0.523], [1.185, 9.597, 8.046], [2.754, 9.461, 10.355], [8.524, 10.142, 3.229], [5.813, 4.908, 7.068], [6.274, 5.486, 3.297], [9.914, 8.242, 4.472], [7.94, 3.095, 10.703], [4.439, 0.169, 0.276], [6.738, 9.465, 8.78], [6.656, 0.185, 1.7], [4.812, 7.893, 10.201], [7.979, 5.659, 5.279], [0.505, 5.459, 1.101], [2.471, 7.026, 0.218], [9.0, 5.447, 2.895], [9.061, 8.343, 7.169], [4.218, 5.396, 9.139], [4.125, 1.793, 5.308], [0.015, 7.291, 10.433], [6.767, 0.92, 9.717], [1.257, 0.42, 9.94], [8.432, 1.677, 2.91], [5.906, 3.408, 9.182], [2.399, 8.356, 3.471], [10.425, 10.191, 6.073]], "Si": [[9.504, 2.788, 10.844], [8.456, 6.166, 9.792], [4.79, 0.708, 4.22], [1.389, 0.074, 8.36], [1.032, 6.095, 10.775], [5.651, 4.92, 8.696], [2.966, 9.816, 2.939], [4.781, 5.864, 3.793], [9.885, 2.319, 2.774], [5.331, 1.039, 1.332], [8.991, 8.591, 3.167], [9.702, 0.272, 6.912], [3.203, 10.279, 0.569], [1.829, 8.25, 7.371], [6.562, 2.439, 10.266], [10.212, 8.546, 6.049], [3.225, 7.931, 10.05], [7.765, 6.041, 3.73], [0.301, 3.555, 5.171], [7.527, 0.32, 3.084], [6.926, 11.06, 8.414]]}}, "structure_relaxed_by_dft": {"cubic_cell_side_angstrom": 11.037, "positions_angstrom": {"Al": [[7.406, 4.403, 6.303], [1.592, 1.432, 2.345], [8.723, 9.036, 8.697], [2.651, 4.429, 3.443], [2.956, 7.301, 1.964], [3.739, 8.517, 4.948], [7.108, 1.441, 5.796], [2.726, 1.996, 6.428], [6.43, 7.912, 9.678], [9.823, 4.176, 8.071], [4.797, 3.595, 6.003], [2.767, 4.92, 8.268], [10.548, 0.264, 9.939], [9.863, 5.171, 1.474], [9.806, 8.282, 0.016], [0.929, 5.872, 6.046]], "N": [[6.434, 0.522, 4.368], [8.235, 7.815, 10.071], [3.536, 5.78, 2.6], [2.199, 10.839, 1.838], [3.878, 10.253, 4.214], [0.53, 7.594, 6.412]], "O": [[3.738, 8.967, 1.588], [2.404, 5.764, 6.834], [10.298, 3.349, 9.572], [7.659, 7.626, 3.343], [6.256, 0.664, 7.13], [4.138, 4.499, 4.617], [6.467, 3.068, 5.578], [4.795, 7.214, 4.589], [4.49, 1.345, 2.703], [2.179, 2.946, 2.742], [8.863, 1.272, 5.965], [9.72, 8.325, 1.74], [9.369, 5.778, 8.542], [8.845, 5.48, 0.114], [1.196, 4.825, 4.527], [2.554, 0.738, 7.55], [9.909, 9.692, 9.947], [1.532, 5.082, 9.567], [8.558, 10.816, 8.053], [10.889, 4.4, 6.53], [6.747, 6.012, 9.294], [1.229, 2.307, 5.575], [10.825, 0.724, 8.041], [9.857, 3.32, 1.382], [10.963, 1.219, 2.554], [3.441, 3.411, 7.227], [2.46, 7.48, 8.694], [10.18, 3.198, 4.093], [3.114, 8.64, 6.498], [8.375, 3.555, 7.418], [9.648, 1.211, 10.992], [5.616, 2.408, 0.533], [1.184, 9.566, 8.026], [2.74, 9.431, 10.307], [8.501, 10.13, 3.205], [5.793, 4.905, 7.04], [6.274, 5.442, 3.282], [9.876, 8.223, 4.457], [7.913, 3.109, 10.669], [4.39, 0.201, 0.262], [6.732, 9.437, 8.756], [6.612, 0.177, 1.679], [4.808, 7.873, 10.172], [7.956, 5.661, 5.278], [0.526, 5.443, 1.114], [2.473, 6.998, 0.214], [8.999, 5.449, 2.903], [9.036, 8.332, 7.151], [4.204, 5.39, 9.122], [4.114, 1.791, 5.309], [0.026, 7.269, 10.405], [6.746, 0.921, 9.701], [1.25, 0.424, 9.941], [8.362, 1.702, 2.896], [5.888, 3.394, 9.136], [2.391, 8.3, 3.459], [10.41, 10.17, 6.05]], "Si": [[9.472, 2.786, 10.821], [8.444, 6.149, 9.768], [4.761, 0.696, 4.215], [1.399, 0.069, 8.361], [1.044, 6.069, 10.742], [5.634, 4.912, 8.67], [2.941, 9.773, 2.929], [4.773, 5.828, 3.759], [9.83, 2.309, 2.771], [5.293, 1.051, 1.326], [8.962, 8.579, 3.153], [9.682, 0.285, 6.887], [3.173, 10.253, 0.558], [1.831, 8.218, 7.349], [6.536, 2.444, 10.242], [10.19, 8.522, 6.029], [3.221, 7.901, 10.016], [7.746, 6.031, 3.723], [0.303, 3.537, 5.152], [7.483, 0.324, 3.065], [6.905, 11.036, 8.393]]}}, "run_times": ["melt and quench on the learned potential PET-MAD-S 1.6 (with VASP's single points, to correct its pressure), 6 runs (100 atoms): 3,446 to 6,799 s each on 4 vCPUs (AMD EPYC, Intel Xeon).", "r²SCAN+rVV10 relaxation in VASP, 6 runs (100 atoms): 187 to 398 s each on 16 vCPUs (AMD EPYC, Intel Xeon).", "r²SCAN response to a field in VASP, 4 runs (100 atoms): 569 to 1,020 s each on 16 vCPUs (AMD EPYC, Intel Xeon).", "r²SCAN+rVV10 force constants in VASP, 4 runs (100 atoms): 376 to 492 s each on 16 vCPUs (Intel Xeon).", "r²SCAN+rVV10 elastic constants in VASP, 6 runs (100 atoms): 799 to 1,158 s each on 16 vCPUs (AMD EPYC, Intel Xeon).", "HSE06 levels in VASP, 4 runs (100 atoms): 97 to 143 s each on 16 vCPUs (AMD EPYC).", "r²SCAN optical spectrum in VASP, 4 runs (100 atoms): 344 to 546 s each on 16 vCPUs (AMD EPYC)."]}